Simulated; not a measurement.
{"reaction": "BH2(NHtBu) → BH2(NH2) + Me2C=CH2", "what": "Loss of an alkene from NHtBu in (tert-butylamino)borane, in the gas", "ligands": {"NHtBu": "tert-butylamido", "NH2": "amido"}, "about": "Each species is calculated as one uncharged molecule in vacuum, in its lowest form found, whatever its form in a real solid, liquid or vapour. Molecules are chosen to fill series, and some have never been made.", "series": ["Loss of an alkene from NHtBu in MH2(NHtBu), in the gas", "Loss of an alkene from X in BH2X, in the gas", "Loss of an alkene from NHtBu in B(NHtBu)Z2, in the gas"], "method": {"program": "The DFT code, in Gaussian basis sets, with all electrons and scalar relativity (X2C).", "structures": "Shapes, conformers and spins were searched with the learned potential OrbMol-v2. The lowest few of each spin were then relaxed in PBE0-D3(BJ), which also gave the harmonic vibrations. That used x2c-TZVPPall on C and H, and the energies' basis on other atoms.", "energies": "Single points on those structures, each with a search for lower electronic states, in x2c-TZVPPall (quadruple zeta from K on) with added diffuse functions, and with no counterpoise correction. Open shells are unrestricted, and so is a singlet where that lowers it. Each species has the spin that is lowest in ωB97M-V, which is the main method. ωB97M(2) is a double hybrid.", "CCSD(T)": "On restricted Hartree–Fock orbitals, in x2c-TZVPPall, plus MP2's change on going to x2c-QZVPPall with added diffuse functions. Hf to Hg instead have cc-pwCVTZ-PP and cc-pwCVQZ-PP, with core potentials. The valence is correlated, with any shells just under it, and the rest is frozen. It isn't extrapolated to a complete basis.", "thermal_terms": "An ideal gas at 1 bar, of rigid rotors with PBE0-D3(BJ)'s unscaled harmonic vibrations. The entropy of modes under about 100 cm⁻¹ is damped by Grimme's formula. Only one conformer counts, so entropies and free energies of floppy molecules are rough. All the methods share these terms, and the spin–orbit shift.", "charges_and_bond_orders": "Intrinsic charges and spin populations come from the DFT code's own form of intrinsic atomic orbitals, and bond orders are Wiberg–Mayer indices in similar orbitals.", "spin_orbit_coupling": "Only degenerate radicals' first-order lowering is counted, from their PBE0 orbitals, or for a free atom from the DFT code's built-in PBE atom."}, "check_against_measurements": "This kind of step is unchecked, as the check had no such case. On 16 measured enthalpies of reductive elimination (of H2, CH4, SiH4 or a halogen, mostly from groups 13 and 14), ωB97M-V is off by a mean of 11 kJ/mol (3.7%), and passes the marks that were set beforehand.", "check_of_the_search": "Of 139 random reactions that were searched again, with 2.5 times the effort and other random starts, 0 of 263 species and 2 of 32 saddles came out over 4 kJ/mol lower. The largest fall in a barrier was 41 kJ/mol (13%). The reaction enthalpies moved by a mean of 0.1 kJ/mol (0.04%). That leaves out 1 whose repeat hadn't ended.", "products_less_reactants": {"enthalpy_at_298_K_kJ_per_mol": {"ωB97M-V": 67.2, "PBE0-D3(BJ)": 73.3, "r²SCAN-D4": 67.0, "ωB97M(2)": 70.5, "CCSD(T)": 67.8}, "agreement": "The 5 values agree on its sign. They span 6 kJ/mol, or 9% of ωB97M-V's.", "its_parts_kJ_per_mol": {"ωB97M-V electronic energy": 76.7, "spin–orbit shift": 0.0, "PBE0-D3(BJ) zero-point energy": -13.8, "heating to 298 K": 4.3}, "PBE0-D3(BJ)_entropy_at_298_K_J_per_mol_K": 171, "ωB97M-V_Gibbs_energy_at_1_bar_kJ_per_mol": {"298 K": 16, "500 K": -19, "700 K": -53}, "D3(BJ)_dispersion's_part_of_PBE0's_value_kJ_per_mol": 12.0}, "barrier": {"path": "One step, in the reactant's spin, in which a hydrogen moves from the alkyl group's second carbon to the ligand's donor atom, whose bond to that group breaks. No other mechanism was searched, and one may be faster.", "search": "It's the lowest found in 24 tries with the learned potential OrbMol-v2, refined in PBE0-D3(BJ). Only the potential's own saddle, which lies close by, was followed downhill to both sides.", "check_against_measurements": "This kind of step is unchecked, as the check had no such case. A check on 9 measured activation energies (of β-hydride elimination from alkyls of B, Al and Ga, and of the decay of SiH4, Si2H6 and GeH4) missed its marks, as only 5 gave a saddle in PBE0. With ωB97M-V added for such saddles, 9 of the same cases give one, and ωB97M-V is off by a mean of 10 kJ/mol (6.3%), and most on Si2H6, whose saddle lies under its products. Its changes between like molecules are 83% off, and too few are clear for a verdict.", "from_the_separate_reactants_to_the_saddle_without_tunnelling": {"enthalpy_at_298_K_kJ_per_mol": {"ωB97M-V": 333.2, "PBE0-D3(BJ)": 323.8, "r²SCAN-D4": 306.9, "ωB97M(2)": 340.8, "CCSD(T)": 344.0}, "agreement": "The 5 values agree on its sign. They span 37 kJ/mol, or 11% of ωB97M-V's.", "its_parts_kJ_per_mol": {"ωB97M-V electronic energy": 357.8, "spin–orbit shift": 0.0, "PBE0-D3(BJ) zero-point energy": -26.9, "heating to 298 K": 2.4}, "PBE0-D3(BJ)_entropy_at_298_K_J_per_mol_K": 25, "ωB97M-V_Gibbs_energy_at_1_bar_kJ_per_mol": {"298 K": 326, "500 K": 321, "700 K": 315}, "D3(BJ)_dispersion's_part_of_PBE0's_value_kJ_per_mol": -0.3}, "saddle_in_PBE0-D3(BJ)": {"imaginary_wavenumber_cm⁻¹": 1818, "breaking": [{"bond": "C–H", "length_Å": 1.28, "order": 0.47}, {"bond": "N–C", "length_Å": 2.279, "order": 0.22}], "forming": [{"bond": "N–H", "length_Å": 1.517, "order": 0.23}], "moving_hydrogen's_intrinsic_charge_e": 0.33, "centre's_intrinsic_charge_e": -0.04, "atoms_Å": "B 0.000 0.000 0.000; H 0.241 0.055 -1.188; H -1.139 -0.223 0.332; C 2.777 1.659 -0.822; C 3.159 0.678 0.218; C 3.390 -0.667 -0.127; C 3.604 1.189 1.536; N 1.046 0.157 0.897; H 3.709 1.997 -1.293; H 2.259 2.520 -0.407; H 2.162 1.197 -1.593; H 3.360 -0.945 -1.173; H 2.203 -0.660 0.352; H 4.010 -1.267 0.529; H 3.600 0.405 2.291; H 3.004 2.033 1.870; H 4.642 1.526 1.414; H 0.797 0.149 1.880"}}, "rates": {"method": "Transition-state theory for this one path, with no tunnelling or recrossing. It's capped where the step or its reverse would outrun the collisions of hard spheres 5 Å across. It's the forward rate alone, in the high-pressure limit, so a small molecule at a reactor's pressure can be far slower, and a surface far faster. The rates aren't checked against measurements, and an error of 10 kJ/mol changes one 8-fold at 300 °C. The methods share their entropies, whose error can be tenfold too, and isn't in the spread.", "200 °C": {"log10_of_the_rate_per_s": {"ωB97M-V": -22.5, "PBE0-D3(BJ)": -21.4, "r²SCAN-D4": -19.6, "ωB97M(2)": -23.3, "CCSD(T)": -23.7}, "spread_across_methods_in_powers_of_ten": 4.1, "in_ωB97M-V": {"set_by": "the saddle", "ΔH_kJ_per_mol": 334, "log10_of_the_prefactor_of_exp(−ΔH/RT)_per_s": 14.4}}, "300 °C": {"log10_of_the_rate_per_s": {"ωB97M-V": -16.0, "PBE0-D3(BJ)": -15.1, "r²SCAN-D4": -13.6, "ωB97M(2)": -16.7, "CCSD(T)": -16.9}, "spread_across_methods_in_powers_of_ten": 3.4, "in_ωB97M-V": {"set_by": "the saddle", "ΔH_kJ_per_mol": 335, "log10_of_the_prefactor_of_exp(−ΔH/RT)_per_s": 14.6}}, "400 °C": {"log10_of_the_rate_per_s": {"ωB97M-V": -11.4, "PBE0-D3(BJ)": -10.6, "r²SCAN-D4": -9.3, "ωB97M(2)": -12.0, "CCSD(T)": -12.2}, "spread_across_methods_in_powers_of_ten": 2.9, "in_ωB97M-V": {"set_by": "the saddle", "ΔH_kJ_per_mol": 335, "log10_of_the_prefactor_of_exp(−ΔH/RT)_per_s": 14.7}}}, "species": [{"species": "BH2(NHtBu)", "name": "(tert-butylamino)borane", "formula": "C4H12BN", "spin": "singlet", "starts_relaxed": {"by the learned potential": 32, "by DFT, until clearly higher": 2}, "in_PBE0-D3(BJ)": {"bonds_to_the_centre": [{"ligand": "H", "count": 2, "distances_Å": {"B–H": 1.194}, "bond_order": 0.97, "relaxed_force_constant_N_per_m": 375, "ligand's_intrinsic_charge_e": 0.0}, {"ligand": "NHtBu", "count": 1, "distances_Å": {"B–N": 1.384}, "bond_order": 1.5, "relaxed_force_constant_N_per_m": 688, "ligand's_intrinsic_charge_e": 0.03}], "angles_degrees": {"H–B–H": [121], "H–B–N": [117, 121]}, "centre's_charge_e": {"intrinsic": -0.04, "Bader": 1.98}, "dipole_moment_D": 2.12, "highest_filled_level_eV": -7.78, "orbital_gap_eV": 7.53, "zero_point_energy_kJ_per_mol": 423.3, "entropy_at_298_K_J_per_mol_K": 347, "strongest_harmonic_infrared_bands_[cm⁻¹,km/mol]": [[1489, 54], [1537, 75], [2577, 133], [2659, 131], [3138, 60]], "atoms_Å": "B 0.000 0.000 0.000; H 0.304 -1.069 -0.436; H -1.135 0.258 0.281; C 2.703 2.130 -1.024; C 2.391 1.010 -0.034; C 2.869 -0.318 -0.594; C 3.088 1.290 1.296; N 0.947 0.989 0.198; H 3.778 2.209 -1.193; H 2.352 3.093 -0.643; H 2.213 1.943 -1.980; H 2.387 -0.544 -1.546; H 2.660 -1.138 0.094; H 3.947 -0.272 -0.757; H 2.875 0.496 2.014; H 2.745 2.236 1.723; H 4.169 1.356 1.160; H 0.624 1.871 0.569"}}, {"species": "BH2(NH2)", "name": "aminoborane", "formula": "H4BN", "spin": "singlet", "starts_relaxed": {"by the learned potential": 24, "by DFT, until clearly higher": 3}, "in_PBE0-D3(BJ)": {"bonds_to_the_centre": [{"ligand": "H", "count": 2, "distances_Å": {"B–H": 1.196}, "bond_order": 0.98, "relaxed_force_constant_N_per_m": 371, "ligand's_intrinsic_charge_e": 0.01}, {"ligand": "NH2", "count": 1, "distances_Å": {"B–N": 1.385}, "bond_order": 1.49, "relaxed_force_constant_N_per_m": 692, "ligand's_intrinsic_charge_e": -0.03}], "angles_degrees": {"H–B–H": [122], "H–B–N": [119]}, "centre's_charge_e": {"intrinsic": 0.01, "Bader": 2.0}, "dipole_moment_D": 1.91, "highest_filled_level_eV": -8.71, "orbital_gap_eV": 8.51, "zero_point_energy_kJ_per_mol": 126.3, "entropy_at_298_K_J_per_mol_K": 228, "strongest_harmonic_infrared_bands_[cm⁻¹,km/mol]": [[624, 175], [1370, 58], [1644, 79], [2576, 96], [2658, 158]], "atoms_Å": "B 0.000 0.000 0.000; H -0.221 0.830 -0.833; H 0.956 -0.716 -0.055; N -0.879 -0.136 1.062; H -1.702 0.431 1.172; H -0.756 -0.810 1.797"}}, {"species": "Me2C=CH2", "name": "isobutene", "formula": "C4H8", "smiles": "C=C(C)C", "spin": "singlet"}], "run_times": ["search over shapes, conformers and spins, with the learned potential OrbMol-v2, 3 runs (6 to 18 atoms): 17 to 60 s each on 4 vCPUs (AMD EPYC, Intel Xeon).", "PBE0-D3(BJ) relaxations and vibrations, in the DFT code (18 atoms): 53 s on 8 vCPUs (AMD EPYC).", "single points in four functionals, with PBE0's charges and bond orders, in the DFT code, 2 runs (18 atoms): 72 to 74 s each on 8 vCPUs (AMD EPYC).", "PBE0-D3(BJ) relaxations and vibrations, in the DFT code, 2 runs (6 to 12 atoms): 16 to 31 s each on 4 vCPUs (AMD EPYC).", "single points in four functionals, with PBE0's charges and bond orders, in the DFT code, 2 runs (6 to 12 atoms): 22 to 53 s each on 4 vCPUs (AMD EPYC).", "CCSD(T) in a triple-zeta basis, and MP2 in a quadruple-zeta one, in the DFT code, 2 runs (18 atoms): 103 to 119 s each on 16 vCPUs (AMD EPYC).", "CCSD(T) in a triple-zeta basis, and MP2 in a quadruple-zeta one, in the DFT code (6 atoms): 12 s on 4 vCPUs (AMD EPYC).", "CCSD(T) in a triple-zeta basis, and MP2 in a quadruple-zeta one, in the DFT code (12 atoms): 16 s on 8 vCPUs (AMD EPYC).", "search for the saddle point, with the learned potential OrbMol-v2 (18 atoms): 266 s on 4 vCPUs (AMD EPYC).", "PBE0-D3(BJ) saddle search and vibrations, in the DFT code (18 atoms): 51 s on 8 vCPUs (AMD EPYC)."]}